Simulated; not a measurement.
{"formula": "CdS", "space_group": "P6_3mc", "property": "point defect", "of": {"defect": "Cd vacancy", "site": ["Cd", "2b", "1/3", "2/3", 0.2502]}, "method": {"name": "r²SCAN+rVV10 supercell at one k-point, searched from several starting structures in PBEsol, corrected for its size, and set against HSE06's band edges", "program": "VASP 6.6.1, with our DFT code for the band edges and the permittivity, and pydefect 0.10.1 for the correction", "known_error": "This sort of defect wasn't checked systematically, but donors' levels deeper than 0.1 eV were 0.4 eV from measured ones on average, and anion vacancies' 0.6 eV, and localised holes were up to 0.8 eV too deep; formation energies were 0.5 eV off for Schottky and Frenkel pairs, nearly all in halides, and a like calculation of neutral oxygen vacancies was 0.8 eV off."}, "notes": ["Charges from +4 to −2 were calculated, in a supercell of 56 atoms whose images lie 11.0 Å apart. There, at one mean-value k-point, away from Γ, VASP relaxed 35 defect structures with PBEsol, and then, with r²SCAN+rVV10, the best at each charge that the defect held. A relaxation stops, often at its first step in the second functional, once it is predicted to gain under 4 meV more in the first or 8 meV in the second, and that gain is counted. One that runs out of steps may have up to 50 meV left. The size correction (after Kumagai and Oba) uses a static permittivity of 8.7 to 9.0 by axis. Of two sites it is on the one that is lowest at a charge of −2, by 0.01 eV in PBEsol. Its other charges were started only there, and on another site its levels may differ.", "At a charge of 0 or above, the vacancy's holes can bond the anions around it in many ways. So further starting structures brought those anions together, or moved one towards the empty site. The most promising new structures, if any, were also relaxed in r²SCAN+rVV10, and count where it finds them clearly lower. A still lower one isn't ruled out.", "The remaining notes are on the crystal's structure and ground state.", "A crystal with this formula and space group has been made, but this one began from another, predicted structure, and needn't have the same arrangement of atoms.", "The gap in r²SCAN+rVV10 is typically 20 to 30% too narrow, by our tests."], "caution": "Some of these results are doubtful; see the notes after them.", "structure": {"cell": {"a": 4.141, "c": 13.489}, "sites": [["Cd", "2a", 0, 0, 0], ["Cd", "2b", "1/3", "2/3", 0.2502], ["S", "2a", 0, 0, 0.188], ["S", "2b", "1/3", "2/3", 0.4382]], "relaxed_in": "r²SCAN+rVV10", "starting_structure": "a calculated one from the Alexandria database"}, "values": {"host_band_gap_eV": 2.18, "stable_charges": [2, 0, -1, -2], "further_charges_may_be_stable": true, "transition_levels": [{"charges": "+2/0", "above_valence_band_eV": 0.62, "below_conduction_band_eV": 1.56}, {"charges": "0/-1", "above_valence_band_eV": null, "below_conduction_band_eV": null}, {"charges": "-1/-2", "above_valence_band_eV": 1.23, "below_conduction_band_eV": 0.95, "kind": "hole localised at the defect"}], "formation_energy_with_fermi_level_at_valence_band_top_eV": {"+4": 1.68, "+3": 1.6, "+2": 1.41, "0": 2.65, "-1": 3.3, "-2": 4.53}, "formation_energy_with_fermi_level_in_mid_gap_eV": 2.21, "growth_for_these_energies": {"favours_the_defect": "most", "chemical_potentials_from_elements_at_0_K_eV": {"Cd": -1.57}, "in_equilibrium_with": ["elemental S"]}, "opposite_growth": {"chemical_potentials_from_elements_at_0_K_eV": {"Cd": 0.0}, "in_equilibrium_with": ["elemental Cd"], "adds_to_formation_energy_eV": 1.57}, "unpaired_electrons": {"+2": 0, "0": 0, "-1": 1, "-2": 0}, "capture_of_a_carrier": {"charge_before": -1, "captures": "electron", "zero_phonon_line_eV": 0.95, "relaxation_energy_eV": 0.44, "mean_phonon_energy_meV": 18, "huang_rhys_factor": 24.0, "classical_barrier_to_nonradiative_capture_eV": 0.15, "emission_peak_if_radiative_eV": 0.51, "emission_width_at_300_K_eV": 0.36}}, "ground_state": {"method": "r²SCAN+rVV10", "program": "our DFT code", "energy_above_hull_meV_per_atom": 0, "magnetic_order": "none"}, "notes_on_the_results": {"notes": ["Aligned by the mean electrostatic potential, HSE06's valence-band top lies 0.37 eV below r²SCAN+rVV10's, and its conduction-band bottom 0.26 eV above r²SCAN+rVV10's, whose gap is 1.55 eV with the supercell's settings. Unless it is said below, a deep level stays put while those edges move, so its depth changes by that edge's shift.", "The level (+2/0) takes more than one electron at once, and there the charge +1 lies at most 0.62 eV higher (which is what a free hole adds to the charge of 0), so the size of any negative U isn't known. The level (0/−1) isn't settled, since if the localised hole comes out too deep, it comes out too near the valence band. The crossing (0/−2) doesn't depend on that, and lies 0.94 eV above the valence-band top. At the level (−1/−2) the hole is localised on a single S (one with 3 Cd neighbours). Its energy is taken from the orbital that it empties, in the distorted cell with that orbital filled, since r²SCAN would spread it out, and moves with the valence-band top from r²SCAN to HSE06.", "At a charge of −2, its 4 nearest S (at first 2.53 Å away) move about 0.2 Å inwards. At a charge of 0, one S atom nearby moves 1.0 Å towards the site, and then has 1 S at 2.10 Å and 1 Cd at 2.56 Å, while one other S atom moves 1.0 Å towards the site. At a charge of +2, one S atom nearby moves 2.4 Å, into the empty site, and then has 2 S at 2.10 Å. At a charge of −1 the defect has the localised hole. 65% of its orbital is on one S. The S's 3 bonds to Cd, of 2.48 Å, lengthen by 0.08 Å. The S moves 0.38 Å relative to those neighbours.", "At a charge of +4 it or the atoms near it can rearrange, but the best such structure that was found misses being stable by 0.28 eV where it comes nearest: one S atom nearby moves 2.3 Å, into the empty site, and then has 2 S at 1.98 to 2.11 Å, while one other S atom moves 2.2 Å towards the site, and 4 atoms have between them formed 3 S–S bonds of 1.98 to 2.12 Å.", "At a charge of −1 the defect can capture an electron from the conduction-band bottom, which frees 0.95 eV. The atoms then move, by 5.1 amu^½ Å in mass-weighted distance, and give 0.44 eV to phonons, so the emission peaks at 0.51 eV. Of that relaxation, 0.10 eV is the correction for the cell's size, mostly for the ions' polarisation beyond it. The motion and its forces are only those within the cell. By the forces that set off that motion, the phonons' mean energy is 18 meV, and so the Huang–Rhys factor is 24. That makes the band 0.21 eV wide at half its height in the cold, and 0.36 eV at 300 K. The two states' parabolas cross 0.15 eV up, which is the classical barrier to capture without light. Any error in HSE06's gap passes into these energies. Stiff modes rule the phonons' mean energy, so the Huang–Rhys factor is a lower bound. In our tests in GaN, this method's emission peaks were 0.15 to 0.9 eV too low.", "These numbers aren't settled, and are only for information. Counted from the valence-band top, the runs put the level (0/−1) at 0.65 eV.", "The size correction reaches 2.1 eV, so the energy at a charge of +4 is less sure. The charge −1 is stable by only 0.29 eV, which is within this method's error, so it may not be stable at all. Only the nearest neighbours are listed, so longer bonds may be left out."]}, "run_times": {"this_property": ["Our DFT code, r²SCAN single point, 2 runs (8 atoms): 5 s (72 k-points) and 13 s (243 k-points) on 4 vCPUs (AMD EPYC).", "Our DFT code, r²SCAN single point with band energies, 3 runs (8 atoms): from 8 s (72 k-points, bands at 46 k-points) to 10 s (147 k-points, bands at 4 k-points) on 4 vCPUs (AMD EPYC), summing to 27 s.", "Our DFT code, HSE06 single point (8 atoms, 72 k-points): 27 s on 16 vCPUs (AMD EPYC).", "Our DFT code, r²SCAN DFPT Γ-point phonons, permittivity and Born charges with their ground state (8 atoms, 98 k-points, 300-point k-mesh for the density and further k-points of its own for the field's response): 65 s on 16 vCPUs (AMD EPYC).", "pydefect, finite-size charge corrections, 42 runs: 2 to 7 s each on 4 vCPUs, summing to 1.8 min.", "Its runs, timed or not, include those on the perfect crystal, and any on an element, but not those behind its hull of competing phases."]}}